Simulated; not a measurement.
{"formula": "Na2Ag3Br8", "space_group": "C2/m", "property": "relaxed structure and formation energy", "method": {"name": "r²SCAN+rVV10", "program": "dft"}, "notes": ["A learned potential took the relaxation's first steps, and DFT finished it. No distortion of lower symmetry was looked for, except any that an order of spins or orbitals brings, so the crystal may be unstable against one.", "The hull is built from a list of measured and predicted phases of these elements, in the same method. Most of those were relaxed by a learned potential and then loosely by DFT, which in a few left the potential's cell as it was.", "In our tests the cohesive energies of 22 transition metals missed by 0.4 eV per atom on average, and a compound carries its elements' errors in proportion.", "The states at the Fermi level are averaged over about 0.1 eV.", "A label such as Ag1 counts that element's sites, in the structure's order.", "The formation energy is relative to bcc Na, fcc Ag and solid Br₂.", "Our list of phases has no other structure of this formula, so none was compared.", "Without a U, r²SCAN+rVV10 can turn an insulating oxide or halide with moments into a metal.", "r²SCAN+rVV10 can give a metal moments that are too large, or that the real one lacks, and can choose the wrong order."], "caution": "Some of these results are doubtful; see the notes after them.", "values": {"formation_energy_eV_per_atom": -0.714, "energy_above_hull_meV_per_atom": 54, "cohesive_energy_eV_per_atom": 2.53, "band_gap_eV": 0.0, "states_at_fermi_level_per_eV_per_atom": 0.55, "unenhanced_sommerfeld_coefficient_mJ_per_K2_per_mol_of_atoms": 1.3, "density_g_per_cm3": 4.5, "volume_Å3_per_atom": 28.65, "magnetic_order": "ferromagnetic", "kind_of_order_is_decided_in_this_method": false, "net_moment_μB_per_formula_unit": 1.02, "dimensions_of_bonding": 3, "is_polar": false, "nearest_neighbours_Å": {"Ag–Br": 2.55, "Na–Br": 2.94}, "neighbours": {"Na": "6 Br at 2.94 to 3.02 Å [NaBr₆ trigonal prism]", "Ag1": "6 Br (4 at 2.55 and 2 at 3.27 Å)", "Ag2": "6 Br (2 at 2.62, 2 at 2.65 and 2 at 3.08 Å) [AgBr₆ octahedron, uneven bonds, angles 86 to 97°]", "Br1": "3 Ag (2 at 2.65 and 1 at 3.27 Å, the nearest two 92° apart) and 1 Na at 2.98 Å", "Br2": "2 Ag at 2.62 Å (88° apart) and 1 Na at 3.02 Å", "Br3": "2 Ag at 2.55 and 3.08 Å and 2 Na at 2.94 and 2.99 Å"}, "shortest_distances_of_other_pairs_Å": {"Ag–Ag": 3.66}, "lowest_mixture_of_other_formulas": [{"formula": "Ag3Br4", "space_group": "C2/m", "share_of_atoms": 0.538, "formation_energy_eV_per_atom": -0.397, "structure_is_by_analogy": true}, {"formula": "NaBr", "space_group": "Fm-3m", "share_of_atoms": 0.308, "formation_energy_eV_per_atom": -1.8, "structure_is_from": "the Materials Project"}, {"formula": "Br2", "share_of_atoms": 0.154}], "energy_above_that_mixture_meV_per_atom": 54}, "structure": {"cell": {"a": 14.009, "b": 7.459, "c": 7.399, "beta": 105.53}, "sites": [["Na", "4i", 0.2604, 0, 0.827], ["Ag", "2a", 0, 0, 0], ["Ag", "4h", 0, 0.2546, 0.5], ["Br", "4i", 0.1208, 0, 0.4448], ["Br", "4i", 0.3703, 0, 0.5268], ["Br", "8j", 0.1105, 0.2424, 0.9203]], "relaxed_in": "r²SCAN+rVV10", "before_relaxation": {"source": "a calculated one from the Alexandria database", "space_group": "C2/m", "cell": {"a": 14, "b": 7.626, "c": 7.966, "beta": 104.84}, "sites": [["Na", "4i", 0.265, 0, 0.8325], ["Ag", "2a", 0, 0, 0], ["Ag", "4h", 0, 0.2518, 0.5], ["Br", "4i", 0.1248, 0, 0.4642], ["Br", "4i", 0.3718, 0, 0.5244], ["Br", "8j", 0.1098, 0.2395, 0.918]]}}, "notes_on_the_results": {"notes": ["Another state ties with parallel spins, which are shown by convention.", "Through its 6 Br, Na shares edges with 2 Na and 3 Ag, and corners with 7 Ag. Through its 6 Br, Ag1 shares edges with 2 Na and 4 Ag, and corners with 6 Na. Through its 6 Br, Ag2 shares edges with 2 Na and 4 Ag, and corners with 4 Na.", "The magnetic order is undecided, since the lowest states are too close to rank with confidence."], "on_the_method": {"known_error": "On compounds with a large volume per atom in our tests, it missed measured formation enthalpies by 0.06 eV per atom and volumes by 1.7% on average. Its competing phases and elements may have used any of our builds. Put on one zero, their energies agreed within 0.13 meV per atom in nine of ten, but about one magnetic run in fifty ended in another state."}}, "run_times": {"relaxation_and_ground_state": ["The learned potential PET-MAD, first guess at the structure, which DFT may not use (13 atoms): 12 s on 4 vCPUs (Intel Xeon).", "r²SCAN+rVV10 single point, 2 runs (13 atoms): 7 s (48 k-points, light settings) and 20 s (24 k-points, spin-polarised) on 4 vCPUs.", "r²SCAN+rVV10 single point, 24 runs (spin-polarised): from 5 s (13 atoms, 48 k-points, light settings) to 28 s (13 atoms, 280 k-points) on 16 vCPUs, summing to 5.0 min.", "r²SCAN+rVV10 relaxation (13 atoms, 100 k-points, spin-polarised, 7 steps): 27 s on 16 vCPUs (AMD EPYC).", "r²SCAN+rVV10 single point with band energies (13 atoms, 280 k-points, bands at 172 k-points, spin-polarised): 22 s on 16 vCPUs (AMD EPYC).", "Together these used 95 vCPU-minutes."]}}